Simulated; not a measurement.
{"formula": "BeAlSiO4(OH)", "space_group": "P2_1/c", "property": "surface energy and band edges", "of": {"face": "(0 1 0)", "termination": "BeOH, with O at 0.47 Å beneath it as cut"}, "method": {"name": "r²SCAN on a slab, with HSE06 for the band edges that are marked so", "program": "dft", "known_error": "In our tests on ten faces, ionisation energies were on average 0.4 eV off in HSE06 and 0.8 in r²SCAN, and up to 1.1 and 1.7 too low (MgO), and seven faces' affinities 0.3 and 0.4 eV off on average, and up to 0.9 and 1.2; the surface energy is untested."}, "notes": ["The cut breaks 9.2 Be–O (1.66 Å) bonds per nm², for the two new faces together.", "The slab is bare and stoichiometric. A learned potential (PET-OMat) chose its cut and starting positions, from which r²SCAN relaxed it, with its middle held. A reconstruction may have been missed.", "The remaining notes are on the crystal's structure and ground state.", "The gap in r²SCAN is typically 20 to 30% too narrow, by our tests."], "caution": "Some of these results are doubtful; see the notes after them.", "structure": {"cell": {"a": 4.632, "b": 14.328, "c": 4.778, "beta": 100.26}, "sites": [["Be", "4e", 0.043, 0.1989, 0.3262], ["Al", "4e", 0.4574, 0.555, 0.2486], ["H", "4e", 0.512, 0.2043, 0.4783], ["Si", "4e", 0.0362, 0.6004, 0.6771], ["O", "4e", 0.0261, 0.7002, 0.8434], ["O", "4e", 0.1517, 0.6229, 0.3789], ["O", "4e", 0.2631, 0.5324, 0.8815], ["O", "4e", 0.2891, 0.0532, 0.8991], ["O", "4e", 0.3789, 0.168, 0.3418]], "relaxed_in": "r²SCAN", "starting_structure": "a measured one from the Crystallography Open Database", "slab": {"atoms": 72, "thickness_A": 28.7, "surface_cell": {"a": 4.63, "b": 4.78, "gamma": 100.3}}}, "values": {"surface_energy_J_per_m2": 0.72, "ionisation_energy_eV": 7.35, "electron_affinity_eV": 1.0, "ionisation_energy_hse06_eV": 8.21, "electron_affinity_hse06_eV": 0.69, "gap_at_face_eV": 6.35, "tensile_surface_stress_averaged_over_directions_N_per_m": -1.1, "outer_atoms_move_out_from_slab_middle_A": {"Be": -0.33, "O": -0.06, "H": -0.04}}, "ground_state": {"method": "r²SCAN", "program": "dft", "energy_above_hull_meV_per_atom": 0, "magnetic_order": "none"}, "notes_on_the_results": {"notes": ["The gap is wider than any in our tests, so the band edges may be off by more than in those."]}, "run_times": {"this_property": ["The learned potential PET-OMat, first guess at the structure, which DFT may not use (36 atoms): 19 s on 4 vCPUs (AMD EPYC).", "The learned potential PET-OMat, screening and relaxations of candidate slabs, 5 runs: from 10 s (at most 128 atoms) to 19 min (at most 200 atoms, 6 faces) on 16 vCPUs (AMD EPYC), summing to 46 min.", "r²SCAN relaxation in a fixed cell, 8 runs (cell with vacuum): from 17 s (36 atoms, 16 k-points, 4 steps) to 2.7 min (180 atoms, 8 k-points, 11 steps) on 16 vCPUs, summing to 8.5 min.", "r²SCAN single point, 3 runs (36 atoms): from 14 s (9 k-points, cell with vacuum) to 35 s (25 k-points, cell with vacuum) on 4 vCPUs, summing to 71 s.", "r²SCAN single point, 12 runs: from 8 s (36 atoms, 64 k-points) to 1.9 min (216 atoms, 8 k-points, cell with vacuum) on 16 vCPUs (AMD EPYC), summing to 8.0 min.", "r²SCAN single point with band energies, 4 runs (cell with vacuum): from 55 s (72 atoms, 25 k-points, bands at 38 k-points) to 3.3 min (180 atoms, 10 k-points, bands at 18 k-points) on 16 vCPUs (AMD EPYC), summing to 9.1 min.", "r²SCAN single point with band energies, 2 runs (36 atoms, bands at 1 k-point): 10 s (16 k-points) and 13 s (24 k-points) on 4 vCPUs (AMD EPYC).", "HSE06 single point with band energies (36 atoms, 16 k-points, bands at 1 k-point): 14 s on 16 vCPUs (AMD EPYC).", "HSE06 single point, 4 runs (cell with vacuum): from 20 s (36 atoms, 9 k-points) to 86 s (108 atoms, 3 k-points) on 16 vCPUs (AMD EPYC), summing to 4.2 min.", "Together these used 20 vCPU-hours.", "These runs were for 4 cuts of its faces together."]}}